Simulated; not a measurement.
{"material": "amorphous B₆₅Na₃₅ oxide", "nominal_atomic_percent": {"B": 30.23, "Na": 16.28, "O": 53.49}, "how_its_cells_were_made": "The learned potential PET-MAD-S 1.6 cooled 6 melts of about 100 atoms (starting temperature 2000 to 2500 K) at 56 to 69 K/ps, with its pressure corrected to DFT's, to 45% of their starting temperature, and then to 300 K in a few ps. VASP, in r²SCAN+rVV10 without spin, then relaxed each glass's atoms and volume at 0 K. Springs kept the hot anions from pairing. So fast a quench leaves more disorder than a real glass has, and the composition may really crystallise or unmix.", "cell": "Number 3 of 6. One cell's values scatter about the glass's.", "atoms_in_the_cell": {"B": 30, "Na": 16, "O": 53}, "structure": {"method": "A learned potential's quench, last relaxed in r²SCAN+rVV10 by our DFT code.", "cubic_cell_side_angstrom": 10.299, "positions_angstrom": {"B": [[2.79, 2.85, 5.0], [6.5, 1.13, 5.05], [7.12, 9.98, 0.96], [3.04, 7.05, 7.14], [6.5, 0.9, 9.87], [4.1, 6.21, 2.47], [1.16, 9.82, 1.81], [3.56, 2.84, 10.22], [10.05, 3.49, 9.42], [0.92, 7.68, 5.88], [8.72, 3.07, 4.11], [7.69, 1.17, 2.87], [7.34, 6.54, 8.42], [9.98, 1.49, 8.12], [6.6, 7.78, 0.07], [1.7, 2.02, 9.21], [5.98, 4.6, 2.97], [1.37, 0.98, 4.09], [9.95, 5.36, 0.71], [8.55, 5.09, 2.77], [9.27, 5.14, 7.79], [5.11, 7.58, 8.48], [4.68, 9.39, 6.7], [5.24, 3.26, 4.96], [4.22, 4.09, 1.25], [9.6, 1.35, 5.65], [3.68, 4.91, 5.88], [9.19, 7.29, 6.88], [6.52, 9.08, 5.25], [2.91, 0.69, 6.0]], "Na": [[7.67, 9.77, 7.77], [6.16, 6.14, 5.7], [4.59, 2.49, 7.7], [1.35, 6.97, 2.29], [3.08, 8.4, 4.32], [2.1, 9.4, 8.74], [2.57, 5.69, 9.79], [9.43, 8.88, 4.06], [1.13, 2.66, 1.92], [9.48, 8.15, 0.46], [0.57, 4.98, 5.05], [6.36, 7.47, 2.91], [3.95, 9.17, 0.91], [4.66, 1.62, 2.5], [7.53, 2.83, 7.4], [6.94, 4.03, 10.29]], "O": [[1.81, 9.84, 0.61], [9.56, 5.67, 2.05], [9.63, 5.98, 6.74], [2.31, 0.14, 4.92], [7.52, 6.93, 9.83], [5.97, 6.52, 8.02], [5.84, 0.5, 0.78], [8.91, 2.55, 5.38], [0.29, 8.88, 2.21], [3.57, 10.15, 6.93], [5.33, 7.9, 9.89], [1.09, 3.04, 9.85], [7.27, 5.27, 2.46], [4.07, 2.79, 4.29], [1.01, 1.18, 8.36], [1.64, 2.41, 4.24], [5.47, 3.86, 1.83], [6.55, 1.08, 3.66], [1.14, 7.23, 4.68], [7.96, 5.19, 8.24], [5.09, 9.14, 5.39], [5.38, 8.86, 7.72], [10.29, 0.68, 4.74], [3.62, 6.27, 6.18], [3.52, 5.29, 1.59], [4.88, 4.27, 6.02], [3.65, 7.29, 8.34], [5.92, 2.11, 5.75], [9.41, 4.15, 0.24], [10.23, 4.33, 8.23], [6.98, 8.55, 1.16], [7.98, 0.24, 1.97], [7.09, 0.03, 5.67], [7.59, 10.3, 9.89], [2.58, 4.26, 5.45], [9.97, 8.24, 6.3], [1.85, 7.71, 6.96], [5.09, 5.73, 3.33], [3.06, 1.91, 9.33], [6.28, 3.82, 4.13], [7.21, 8.07, 4.8], [3.33, 2.85, 1.27], [8.12, 7.57, 7.65], [9.41, 0.95, 6.99], [8.98, 4.39, 3.92], [2.92, 2.01, 6.25], [9.28, 2.32, 8.92], [0.49, 6.18, 0.12], [1.47, 0.61, 2.72], [4.28, 3.96, 9.94], [6.26, 1.87, 9.02], [8.52, 2.26, 3.02], [3.75, 7.49, 2.46]]}}, "density": {"method": "The volume that VASP's r²SCAN+rVV10 gave after the learned potential's quench.", "known_error": "It was 4% from the measured density (root mean square) in 45 oxide glasses and dense films.", "g_per_cm3": 2.34}, "thermal_conductivity": {"method": "Calculated by the harmonic theory of Allen and Feldman, in r²SCAN+rVV10 without spin, by our plane-wave PAW DFT code. That relaxed the cell's atoms again at its volume, to 0.003 eV/Å, and found its force constants by perturbation theory, at 500 eV and Γ. They were interpolated to 4×4×4 wavevectors, with the long-ranged forces of the Born charges. A mode's diffusivity sums its couplings to the others by the heat flux, and we gave that sum's delta function a Gaussian's standard deviation of 1.7 meV, which is four spacings of the lower half of the modes. The modes have Bose–Einstein statistics, and the structure is frozen at every temperature. Anharmonicity, the long free paths of sound waves, any electrons' heat and a film's interfaces are left out.", "known_error": "It usually reads low, and it failed its check on films. For about 55 bulk oxide glasses at room temperature, it gave a median 0.8 of the measured value, and 0.65 to 1.1 for eight in ten. About a quarter of those were measured as diffusivities, which we multiplied by our own heat capacities. For 19 oxide and nitride films the median was 0.8 too, but that range was 0.5 to 1.6, and it predicted the changes between one laboratory's films no better than assuming none. In–Zn and In–Ga–Zn oxides read 0.45 to 0.75, and no oxide of Hf or Zr could be checked. Other temperatures are nearly unchecked, and the cold values can be much lower still, as Si₃N₄'s was at 100 K.", "cautions": ["Some of these results are doubtful; see the notes after them."], "at_300_k_w_per_m_k": 0.688, "along_x_y_and_z_at_300_k_w_per_m_k": [0.697, 0.652, 0.716], "by_temperature_w_per_m_k": {"100 K": 0.394, "150 K": 0.503, "200 K": 0.579, "250 K": 0.639, "300 K": 0.688, "400 K": 0.764, "500 K": 0.818, "600 K": 0.856}, "notes_on_the_results": {"cautions": ["In this cell, some interpolated modes away from Γ are imaginary, and are left out."]}}, "dielectric_response": {"method": "Perturbation theory in r²SCAN+rVV10 by our DFT code, on a shifted 2×2×2 mesh, with the ions' part from the harmonic modes at Γ. One soft mode can dominate that part in a cell.", "known_error": "These weren't themselves checked against measurements. In 356 oxide cells both constants were a median 2% above those of a method in VASP, whose static constant erred by about 25% against measured oxides. That one was 1.6 to 1.8 times too high for five of nine films with much La or Zr, and only 0.4 to 0.6 of the four highest measured constants, those of Nb₂O₅, SrTa₂O₆, LaLuO₃ and a bismuth borate.", "electronic_dielectric_constant": 2.31, "static_dielectric_constant": 6.44, "mean_born_charges_e": {"B": 2.13, "Na": 1.08, "O": -1.53}}, "run_times": ["r²SCAN+rVV10 relaxation, perturbation theory with a field and Allen–Feldman sums in our DFT code (99 atoms): 398 s on 16 vCPUs (AMD EPYC)."]}